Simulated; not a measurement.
{"formula": "Sn", "space_group": "Fd-3m", "property": "relaxed structure and ground state", "method": {"name": "r²SCAN", "program": "dft", "spin_orbit_shift_from": {"band gap": "r²SCAN+SOC"}, "in_general": "The crystal is relaxed with density functional theory in a plane-wave PAW code, using r²SCAN, a meta-GGA functional, with spin. DFT starts from a learned potential's guess (PET-MAD or PET-OMat) where that lies near the starting structure, and from the starting structure too where the guess goes far. A few collinear magnetic orders are tried wherever a moment survives, and the relaxation keeps the starting symmetry unless such an order lowers it. All this is at 0 K, for perfectly ordered crystals, without zero-point energy, spin–orbit coupling, a Hubbard U or long-range dispersion forces."}, "notes": ["Formation energy: 0.000 eV per atom, from grey Sn (space group Fd-3m).", "Grey tin, the reference for Sn, really lies about 0.02 eV per atom below white tin, the metal (Mehl et al., arXiv:2010.07168), and r²SCAN makes that 0.13. So a metal's formation energy can be about 0.1 eV too high for each Sn atom, as our fit to measured intermetallics also finds, with a wide scatter. That changes its energy above competing phases only as far as elemental Sn is one of those competing phases."], "structure": {"origin_choice": 2, "cell": {"a": 6.566}, "sites": [["Sn", "8a", 0.125, 0.125, 0.125]], "relaxed_in": "r²SCAN", "starting_structure": "a measured one from the Crystallography Open Database", "before_relaxation": {"space_group": "Fd-3m", "origin_choice": 2, "cell": {"a": 6.491}, "sites": [["Sn", "8a", 0.125, 0.125, 0.125]]}}, "values": {"volume_Å3_per_atom": 35.39, "density_g_per_cm3": 5.57, "formation_energy_eV_per_atom": 0.0, "cohesive_energy_eV_per_atom": 3.26, "band_gap_eV": 0.0, "formation_energy_with_spin_orbit_eV_per_atom": 0.0, "band_gap_with_spin_orbit_eV": 0.0, "magnetic_order": "none"}, "measured": ["Measured at an unlisted temperature: a = 6.491 Å (Wyckoff, Crystal Structures, volume 1, 1963; COD 9008568). The relaxed volume is 3.5% larger."], "notes_on_the_results": {"notes": ["Relaxed Sn: space group Fd-3m, 2 atoms in the primitive cell, 35.39 Å³ per atom, 5.57 g/cm³", "Neighbours: Sn has 4 Sn at 2.84 Å [tetrahedron].", "Magnetism: no moments survive from a start with parallel spins.", "Band gap (r²SCAN): none, or under 0.05 eV, as the valence and conduction bands touch or nearly do. The density of states at the Fermi level, averaged over about 0.1 eV, is under 0.02 per eV per atom.", "Band gap in r²SCAN, with spin–orbit coupling: none, as the valence and conduction bands overlap by at least 0.15 eV. Without it there is none, as they touch. The coupling hardly changes the density of states at the Fermi level.", "In r²SCAN the coupling hardly changes the formation energy."]}, "run_times": {"this_calculation": ["r²SCAN single point (2 atoms, 5×5×5 k-mesh, spin-polarised): 3 s on 4 vCPUs (Intel Xeon).", "r²SCAN relaxation, 2 runs (2 atoms): 5 s (14×14×14 k-mesh, 2 steps) and 8 s (11×11×11 k-mesh, 4 steps) on 4 vCPUs (Intel Xeon).", "r²SCAN single point with band energies, 4 runs (2 atoms, 9×9×9 k-mesh): from 2 s (bands at 9 k-points) to 7 s (bands at 332 k-points) on 4 vCPUs (Intel Xeon), summing to 16 s.", "r²SCAN single point with density of states (2 atoms, 2,000 k-points): 8 s on 4 vCPUs (Intel Xeon).", "r²SCAN+SOC single point with density of states (2 atoms, 2,000 k-points): 24 s on 4 vCPUs (Intel Xeon).", "r²SCAN+SOC single point with band energies (2 atoms, 2,000 k-points, bands at 8 k-points): 20 s on 4 vCPUs (Intel Xeon).", "Together these used 5.6 vCPU-minutes."]}}